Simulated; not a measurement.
{"formula": "NiSO4·H2O", "space_group": "C2/c", "property": "relaxed structure and ground state", "method": {"name": "r²SCAN", "program": "dft", "in_general": "The crystal is relaxed with density functional theory in a plane-wave PAW code, using r²SCAN, a meta-GGA functional, with spin. DFT starts from a learned potential's guess (PET-MAD or PET-OMat) where that lies near the starting structure, and from the starting structure too where the guess goes far. A few collinear magnetic orders are tried wherever a moment survives, and the relaxation keeps the starting symmetry unless such an order lowers it. All this is at 0 K, for perfectly ordered crystals, without zero-point energy, spin–orbit coupling, a Hubbard U or long-range dispersion forces."}, "structure": {"cell": {"a": 6.751, "b": 7.678, "c": 7.387, "beta": 116.89}, "sites": [["Ni", "4c", 0.25, 0.25, 0], ["H", "8f", 0.0872, 0.0458, 0.7035], ["S", "4e", 0, 0.4108, 0.25], ["O", "4e", 0, 0.8787, 0.25], ["O", "8f", 0.0162, 0.3019, 0.0937], ["O", "8f", 0.2015, 0.4763, 0.8428]], "relaxed_in": "r²SCAN", "starting_structure": "a measured one from the Crystallography Open Database", "before_relaxation": {"space_group": "C2/c", "cell": {"a": 6.804, "b": 7.618, "c": 7.399, "beta": 117.01}, "sites": [["Ni", "4c", 0.25, 0.25, 0], ["H", "8f", 0.065, 0.055, 0.706], ["S", "4e", 0, 0.4076, 0.25], ["O", "4e", 0, 0.8806, 0.25], ["O", "8f", 0.0178, 0.2977, 0.0953], ["O", "8f", 0.1995, 0.4789, 0.8445]]}}, "values": {"volume_Å3_per_atom": 9.49, "density_g_per_cm3": 3.36, "formation_energy_eV_per_atom": -1.33, "cohesive_energy_eV_per_atom": 4.27, "band_gap_eV": 3.23, "least_direct_gap_eV": 3.24, "magnetic_order": "antiferromagnetic", "net_spin_moment_μB_per_formula_unit": 0.0, "largest_atomic_spin_moment_μB": 1.69}, "measured": ["Measured at 113 K: a = 6.804 Å, b = 7.618 Å, c = 7.399 Å and β = 117.01° (Talla et al., American Mineralogist 105, 1472, 2020; COD 9017870). The relaxed volume is 0.1% smaller. In the measured cell, the relaxed fractional coordinates put every atom but H within 0.04 Å of its measured place, and every H within 0.18 Å. A measured place of H is often rough, above all where it was found with X-rays, which hardly see H and put it too near the atom that it is bonded to."], "notes_on_the_results": {"notes": ["Relaxed NiSO₄·H₂O: space group C2/c, 18 atoms in the primitive cell, 9.49 Å³ per atom, 3.36 g/cm³", "Neighbours: Ni has 6 O (4 at 2.03 and 2 at 2.10 Å) [NiO₆ octahedron, angles 86 to 94°]. H has 1 O at 0.99 Å, and faces 1 O at 1.70 Å (O–H···O 160°). S has 4 O (2 at 1.47 and 2 at 1.49 Å). O1 has 2 H at 0.99 Å (108° apart) and 2 Ni at 2.10 Å (Ni–O–Ni 124°). O2 has 1 S at 1.47 Å and 1 Ni at 2.03 Å (S–O–Ni 137°). O3 has 1 S at 1.49 Å and 1 Ni at 2.03 Å (S–O–Ni 130°). The shortest Ni–Ni distance is 3.71 Å.", "DFT ends in this structure both from the starting structure and from a learned potential's guess.", "Formation energy: −1.330 eV per atom, from ferromagnetic fcc Ni (space group Fm-3m), H₂ molecules, orthorhombic S₈ (space group Fddd) and O₂ molecules.", "Magnetism: antiferromagnetic, with no net moment. Spins are opposed in all of the Ni–Ni pairs at 3.71 Å and in all at 5.11 Å. The spins form alternating (100) layers, 3.0 Å apart. The moments within atomic spheres, whose radii are about 0.4 of each atom's shortest bond and so grow with it, are Ni ±1.69, O2 ±0.03 μB.", "This is the lowest state found from ten collinear starts. On the structure relaxed from parallel spins, rougher runs with fewer k-points give the states these energies in meV per Ni, by the share of Ni–Ni pairs that are opposed: this order (all at 3.71 Å and all at 5.11 Å), −4.6; all at 3.71 Å and half at 5.11 Å, −3.9; half at 3.71 Å and all at 5.11 Å, −2.8; all at 3.71 Å and none at 5.11 Å, −2.4; parallel, 0. With the full k-points, and relaxed only where that promised a gain, this state lies 4.6 meV per Ni below parallel spins. Relaxing this order promised next to no gain, so its structure is the one to which the parallel start relaxed. The list leaves out further states, from −2.0 up.", "Band gap (r²SCAN): 3.23 eV, indirect. The least direct gap is 3.24 eV. That is in the zone of the magnetic cell, which is twice as large as the crystal's primitive cell and folds its bands."]}, "run_times": {"this_calculation": ["r²SCAN single point, 9 runs: from 5 s (18 atoms, 36 k-points, light settings) to 13 s (18 atoms, 63 k-points, spin-polarised) on 4 vCPUs (AMD EPYC), summing to 73 s.", "r²SCAN single point, 9 runs (spin-polarised): from 5 s (36 atoms, 24 k-points, light settings) to 21 s (18 atoms, 243 k-points) on 16 vCPUs, summing to 82 s.", "r²SCAN relaxation, 2 runs (18 atoms, spin-polarised): 10 s (63 k-points, 7 steps) and 11 s (36 k-points, 9 steps) on 16 vCPUs (AMD EPYC).", "r²SCAN single point with band energies, 2 runs (36 atoms, 120 k-points, spin-polarised): 35 s (bands at 75 k-points) and 35 s (bands at 36 k-points) on 16 vCPUs.", "Together these used 51 vCPU-minutes."]}}